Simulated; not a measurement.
{"formula": "Cu2Cd", "space_group": "P6_3/mmc", "property": "orbital make-up of the electronic states", "method": {"name": "r²SCAN, with Löwdin's projections of the states", "program": "our DFT code", "known_error": "In our tests on 61 crystals, our DFT code and VASP agreed within 0.05 eV on a centre and 1 point on a share nine times in ten, but another choice of orbitals often changes a share by 10 to 60% of itself, and typically moves a centre by 0.1 eV, or by 0.3 for an early metal's d and 0.7 for a metal's p."}, "notes": ["Our DFT code projects the states on free atoms' orbitals, made orthogonal by Löwdin's method, and our own script averages over energy, so counts and shares are approximate.", "A shell's centre is the mean energy of the middle 80% of its filled states, over all its element's atoms, and its marks are the means around their 10% and 90% points. Its count includes its share of the bonds, so a formally empty shell has one too.", "In our tests against measurement (in arXiv:1505.05245 and arXiv:2007.11150), r²SCAN put the d states of Zn and Cd 1.6 to 3.2 eV too high.", "Energies are from the Fermi level, and states are counted down to −12 eV, or −17 for Cd 4d. A shell may have gaps between its marks, so its centre is a mean and needn't be a level. Weight in a distant band can pull a mark far out, and the centre too.", "Densities of states are of both spins, and are converged to about 5%, except beside narrow peaks and in dips. Those at the Fermi level are averaged over about 0.1 eV, so beside a steep edge they take in its tail."], "caution": "Some of these results are doubtful; see the notes after them.", "structure": {"cell": {"a": 4.973, "c": 8.003}, "sites": [["Cu", "2a", 0, 0, 0], ["Cu", "6h", 0.1686, 0.3372, 0.25], ["Cd", "4f", "1/3", "2/3", 0.5616]], "relaxed_in": "r²SCAN", "starting_structure": "a calculated one from the Materials Project"}, "values": {"filled_shells": {"Cu 3d": {"electrons_per_atom": 9.8, "centre_eV": -2.99, "lower_mark_eV": -4.2, "upper_mark_eV": -1.9}, "Cd 4d": {"electrons_per_atom": 10.0, "centre_eV": -9.29, "lower_mark_eV": -9.7, "upper_mark_eV": -8.8}}, "states_at_the_fermi_level_per_eV_per_atom": 0.33, "mean_states_per_eV_per_atom_in_ranges_from_the_fermi_level": {"−1.5 to 0 eV": 0.38, "−0.3 to 0 eV": 0.34, "0 to 0.3 eV": 0.33, "0 to 1.5 eV": 0.24}, "shares_at_the_fermi_level_percent": {"Cu 3d": 19, "Cd 4d": 1, "the rest": 80}, "states_at_the_fermi_level_per_eV_per_atom_of_its_element": {"Cu 3d": 0.097, "Cd 4d": 0.007}}, "ground_state": {"method": "r²SCAN", "program": "our DFT code", "energy_above_hull_meV_per_atom": 10, "magnetic_order": "none"}, "notes_on_the_results": {"notes": ["Within 1.5 eV of the Fermi level the density of states, per eV and atom and averaged over about 0.1 eV, is highest (0.51) at the lower end of that range. Within 1.5 eV of the Fermi level it is lowest (0.17) at the upper end of that range.", "The rest of the states lies in shells that aren't named, such as most elements' outer s, or in no orbital, as between the atoms. At the Fermi level it is so large that the named shells are a poor description. Most metals' empty p shells aren't projected on, so their neighbours' counts and shares take in part of that weight."]}, "run_times": {"this_property": ["Our DFT code, r²SCAN single point with density of states (12 atoms, 320 k-points, 1,800-point k-mesh for the density of states): 18 s on 16 vCPUs (AMD EPYC)."]}}